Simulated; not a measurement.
{"formula": "Ti2Te2O5F5", "space_group": "P2_1/m", "property": "magnetic ground state among collinear orders", "method": {"name": "r²SCAN+U+rVV10 (U = 1.4 eV on Ti)", "program": "dft", "known_error": "On oxides and halides with a U in our tests, it told rightly whether a magnet has a net moment or is an antiferromagnet in 158 of 184, missed measured ordered moments by 0.3 μB on average, and gave an order to 10 of 11 that really have none. Its competing phases and elements may have used any of our builds. Put on one zero, their energies agreed within 0.13 meV per atom in nine of ten, but about one magnetic run in fifty ended in another state."}, "notes": ["The moments are spins alone, and a site's is that within a sphere whose radius is about 0.4 of its atom's shortest bond.", "A label such as Ti1 counts that element's sites, in the structure's order.", "The values with spin–orbit coupling rest on a further run, with no atom moved and the spins started along c. All the others leave it out.", "A U can give moments to a compound with one d electron that really has none, as it does the metal SrVO₃, and VO₂, whose ions really pair.", "With a U, an order of the d orbitals can distort a crystal far more than it really does."], "caution": "Some of these results are doubtful; see the notes after them.", "structure": {"cell": {"a": 6.646, "b": 15.861, "c": 7.429, "beta": 91.97}, "sites": [["Ti", "4f", 0.2469, 0.1301, 0.4892], ["Ti", "4f", 0.2504, 0.1288, 0.9917], ["Te", "4f", 0.2255, 0.6342, 0.273], ["Te", "4f", 0.2725, 0.6326, 0.7439], ["O", "2e", 0.6919, 0.25, 0.7442], ["O", "2e", 0.7868, 0.25, 0.2304], ["O", "4f", 0.0178, 0.6433, 0.0913], ["O", "4f", 0.0534, 0.6459, 0.4669], ["O", "4f", 0.4502, 0.6368, 0.5547], ["O", "4f", 0.4747, 0.6324, 0.9304], ["F", "2e", 0.2727, 0.25, 0.5485], ["F", "2e", 0.2848, 0.25, 0.939], ["F", "4f", 0.1712, 0.1592, 0.2302], ["F", "4f", 0.2227, 0.016, 0.4443], ["F", "4f", 0.223, 0.0176, 0.04], ["F", "4f", 0.3293, 0.1036, 0.7503]], "relaxed_in": "r²SCAN+U+rVV10 (U = 1.4 eV on Ti)", "starting_structure": "a calculated one from the Materials Project"}, "values": {"magnetic_order": "ferromagnetic", "kind_of_order_is_decided_in_this_method": false, "net_moment_μB_per_formula_unit": 1.0, "magnetisation_T": 0.06, "site_moments_μB": {"Ti1": 0.66}, "with_spin_orbit": {"sizes_of_spin_moments_μB": {"Ti": {"from": 0.01, "to": 0.66}}, "net_spin_moment_μB_per_formula_unit": 1.0}, "without_it_on_the_same_k_points": {"sizes_of_spin_moments_μB": {"Ti": {"from": 0.01, "to": 0.66}}, "net_spin_moment_μB_per_formula_unit": 1.0}, "list_of_orders": [{"order": "parallel spins", "energy_meV_per_magnetic_atom": 0}, {"order": "spins opposed in none of the Ti1–Ti1 pairs at 3.81 Å, all at 5.28 Å and all at 5.32 Å", "energy_meV_per_magnetic_atom": 0.0}, {"order": "spins opposed in all of the Ti1–Ti1 pairs at 3.81 Å, none at 5.28 Å and none at 5.32 Å", "energy_meV_per_magnetic_atom": 0.1}, {"order": "spins opposed in all of the Ti1–Ti1 pairs at 3.81 Å, all at 5.28 Å and all at 5.32 Å", "energy_meV_per_magnetic_atom": 0.1}]}, "ground_state": {"method": "r²SCAN+U+rVV10", "program": "dft", "energy_above_hull_meV_per_atom": 50}, "notes_on_the_results": {"notes": ["By their coarse meshes of k-points, the list's energies can be several meV off.", "The lowest orders that were compared lie within 1 meV per magnetic atom of each other, so in this method the crystal would order only below about 10 K, if at all, unless other pairs of spins couple more strongly.", "The crystal's relaxation began in space group Pnma with 56 atoms in the primitive cell, and didn't keep that symmetry.", "The magnetic order is undecided, since the lowest states are too close to rank with confidence. One of them has opposed spins and no net moment, and the values are for another. The pairs that F bridges at over 140° are Ti–F–Ti at 3.81 Å (152°).", "This is the lowest state found from 50 collinear starts. The list's distances and energies, per magnetic atom, are from rougher runs with fewer k-points, on one structure close to the final one. The gap depends on the order: in r²SCAN+U+rVV10 and on the same k-points, another tied state, with opposed spins and no net moment, has a gap that is 0.08 eV wider. In the rougher runs, an opposed order at +0.4 meV per magnetic atom has a gap in r²SCAN+U+rVV10 that is 0.08 eV wider than parallel spins'. The list leaves out further states, from +0.4 up. The atoms that count as magnetic here are half of the Ti.", "The electrons with a U may settle in several states, and this is the lowest that a search found in this cell. The orbitals with a U have less symmetry than the starting structure, and the atoms were free to follow."]}}